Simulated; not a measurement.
{"material": "amorphous Si₂₁Ge₁₅Te₅₆Se₈", "nominal_atomic_percent": {"Ge": 15.0, "Se": 8.0, "Si": 21.0, "Te": 56.0}, "how_its_cells_were_made": "A learned potential (a NEP) cooled 6 melts of about 100 atoms (starting temperature 1200 K) at 0.7 K/ps, under 0.3 GPa, and another, PET-MAD, annealed them. VASP, in r²SCAN+rVV10 without spin, then relaxed each glass's atoms and volume at 0 K. The melts were cooled under a load, which was chosen to bring six trial glasses near their measured densities. So fast a quench leaves more disorder than a real glass has, and the composition may really crystallise or unmix.", "cell": "Number 5 of 6. One cell's values scatter about the glass's.", "atoms_in_the_cell": {"Ge": 15, "Se": 8, "Si": 21, "Te": 56}, "structure": {"method": "A learned potential's quench, last relaxed in r²SCAN+rVV10 by our DFT code.", "cubic_cell_side_angstrom": 14.982, "positions_angstrom": {"Ge": [[13.3, 12.2, 0.71], [6.14, 0.63, 10.79], [1.09, 14.55, 12.75], [10.34, 14.26, 14.91], [1.44, 8.48, 4.87], [4.7, 14.72, 1.9], [7.26, 0.25, 14.4], [0.78, 8.3, 10.13], [14.81, 11.03, 3.26], [0.99, 13.36, 9.19], [12.44, 2.8, 4.26], [2.76, 12.42, 4.88], [10.6, 11.87, 6.17], [5.36, 4.03, 1.23], [3.09, 14.47, 14.49]], "Se": [[7.04, 1.22, 5.6], [7.39, 4.6, 14.75], [11.41, 8.9, 11.13], [10.72, 5.17, 10.07], [1.07, 3.33, 1.5], [0.84, 6.73, 0.83], [8.44, 7.19, 12.29], [4.81, 6.14, 12.3]], "Si": [[8.69, 7.51, 2.76], [0.86, 5.33, 2.64], [4.98, 0.28, 5.21], [11.9, 14.15, 3.56], [6.34, 8.18, 0.01], [12.1, 7.03, 10.03], [10.98, 5.24, 7.79], [0.29, 4.72, 14.81], [14.38, 1.58, 9.75], [6.73, 6.38, 13.59], [10.03, 10.14, 9.73], [5.02, 1.51, 8.85], [2.28, 11.41, 12.14], [1.91, 9.23, 7.14], [12.25, 6.15, 1.53], [6.52, 6.83, 3.43], [6.93, 2.22, 7.65], [14.2, 14.43, 3.91], [4.87, 3.91, 11.81], [7.19, 9.01, 11.67], [8.05, 9.35, 6.05]], "Te": [[11.3, 0.87, 1.79], [3.61, 0.07, 7.36], [12.85, 2.11, 11.71], [11.31, 12.07, 8.82], [14.8, 10.06, 8.43], [9.15, 1.58, 8.71], [12.03, 8.55, 0.72], [2.69, 11.8, 14.62], [7.13, 2.85, 11.76], [4.71, 7.4, 1.72], [13.93, 8.81, 4.44], [8.07, 14.23, 9.66], [9.93, 5.36, 2.16], [6.42, 4.4, 3.77], [3.34, 1.29, 3.61], [10.61, 14.53, 5.63], [8.17, 13.05, 0.63], [12.34, 7.38, 7.55], [6.8, 4.74, 7.83], [14.93, 12.3, 11.59], [1.71, 0.8, 10.49], [10.01, 8.66, 4.6], [3.97, 3.8, 9.4], [12.74, 4.59, 14.57], [5.68, 13.17, 3.96], [14.7, 3.71, 8.35], [3.41, 2.74, 13.49], [9.08, 4.87, 6.16], [2.54, 10.23, 3.24], [3.85, 12.47, 10.54], [14.19, 0.99, 13.9], [8.4, 9.25, 0.98], [14.85, 12.63, 5.58], [2.46, 8.9, 12.02], [12.31, 3.14, 7.1], [13.66, 14.68, 8.32], [0.26, 13.87, 1.64], [14.15, 6.73, 11.49], [1.31, 4.34, 12.52], [3.6, 11.05, 7.09], [14.47, 9.88, 0.26], [11.66, 11.76, 2.74], [14.82, 1.71, 4.76], [13.47, 5.38, 3.7], [7.88, 11.74, 6.55], [2.32, 7.07, 8.4], [5.86, 8.34, 5.38], [5.35, 14.03, 12.78], [2.42, 5.97, 4.49], [5.52, 9.92, 13.37], [8.5, 11.13, 11.45], [11.89, 12.68, 13.59], [6.72, 1.55, 1.63], [8.68, 8.22, 8.42], [6.11, 8.6, 9.4], [9.48, 1.09, 13.29]]}}, "density": {"method": "The volume that VASP's r²SCAN+rVV10 gave after the learned potential's quench.", "known_error": "It was about 4% under the measured density in 32 chalcogenide glasses and films.", "g_per_cm3": 4.67}, "thermal_conductivity": {"method": "Calculated by the harmonic theory of Allen and Feldman, in r²SCAN+rVV10 without spin, by our plane-wave PAW DFT code. That relaxed the cell's atoms again at its volume, to 0.003 eV/Å, and found its force constants by perturbation theory, at 300 eV and Γ. They were interpolated to 4×4×4 wavevectors, with the long-ranged forces of the Born charges. A mode's diffusivity sums its couplings to the others by the heat flux, and we gave that sum's delta function a Gaussian's standard deviation of 0.34 meV, which is four spacings of the lower half of the modes. The modes have Bose–Einstein statistics, and the structure is frozen at every temperature. Anharmonicity, the long free paths of sound waves, any electrons' heat and a film's interfaces are left out.", "known_error": "It usually reads low, and it failed its check on changes. For about 35 chalcogenide glasses and films at room temperature, it gave a median of about 0.75 of the measured value, and 0.6 to 1.15 for eight in ten. Most bulk selenides read about 0.7, as did Ge₂Sb₂Te₅, the best-measured film, while one laboratory's films and two Te-rich glasses mostly read high. It followed the changes among bulk Ge–Ga–Se glasses, but among like tellurides it did worse than assuming none. Other temperatures are unchecked, and many such glasses soften or crystallise below 600 K.", "at_300_k_w_per_m_k": 0.118, "along_x_y_and_z_at_300_k_w_per_m_k": [0.108, 0.117, 0.129], "by_temperature_w_per_m_k": {"100 K": 0.109, "150 K": 0.114, "200 K": 0.116, "250 K": 0.117, "300 K": 0.118, "400 K": 0.119, "500 K": 0.119, "600 K": 0.119}}, "dielectric_response": {"method": "Perturbation theory in r²SCAN+rVV10 by our DFT code, on one shifted k-point, with the ions' part from the harmonic modes at Γ. One soft mode can dominate that part in a cell.", "known_error": "These weren't checked against measurements, and defect levels in a quenched cell's gap can inflate them. In 99 chalcogenide cells the electronic constant was a median 6% above that of a method in VASP, and the static one 9%. In this cell, the program warned that the k-points may be too few for this response.", "electronic_dielectric_constant": 10.2, "static_dielectric_constant": 14.9, "mean_born_charges_e": {"Ge": 1.87, "Se": -1.52, "Si": 1.95, "Te": -1.02}}, "run_times": ["r²SCAN+rVV10 relaxation, perturbation theory with a field and Allen–Feldman sums in our DFT code (100 atoms): 1,092 s on 16 vCPUs (AMD EPYC)."]}